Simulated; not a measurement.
{"formula": "TiNb2Te4", "space_group": "C2/m", "property": "plasma frequency and Fermi velocity", "method": {"name": "r²SCAN", "program": "The DFT code and BoltzTraP2 26.3.1", "known_error": "In our tests on 28 metals, its plasma frequencies missed the measured ones by 13% in the median and were mostly too high, most of all in the magnets Fe and FeSn, at 1.7 and 2.6 times the measured."}, "notes": ["BoltzTraP2 interpolated the bands from 352 irreducible k-points. The sums over the Fermi surface are at 300 K, without spin–orbit coupling. The plasma frequency is Drude's, unscreened. All electrons are taken to have one mean free path λ, which isn't calculated. Correlations that make electrons heavier are left out.", "These are the figures of the magnetic order that is given, and can change much with that order.", "The remaining notes are on the crystal's structure and ground state.", "r²SCAN can give a metal moments that are too large, or that the real one lacks, and can choose the wrong order."], "caution": "The crystal's structure or ground state is in some doubt; see the notes after the results.", "structure": {"cell": {"a": 15.021, "b": 3.722, "c": 6.815, "beta": 114.99}, "sites": [["Ti", "2a", 0, 0, 0], ["Nb", "4i", 0.2557, 0, 0.3291], ["Te", "4i", 0.1016, 0, 0.4476], ["Te", "4i", 0.3593, 0, 0.0224]], "relaxed_in": "r²SCAN", "starting_structure": "a calculated one from the Alexandria database"}, "values": {"plasma_frequency_eV": 1.85, "rms_fermi_velocity_1e5_m_per_s": 2.68, "resistivity_times_mean_free_path_1e-16_ohm_m2": 40.8, "lowest_plasma_frequency_eV": 1.33, "highest_plasma_frequency_eV": 2.13, "resistivity_times_mean_free_path_along_best_axis_1e-16_ohm_m2": 32.5, "resistivity_times_mean_free_path_along_worst_axis_1e-16_ohm_m2": 72.9, "spin_polarisation_of_current_percent": 27}, "ground_state": {"method": "r²SCAN", "program": "dft", "energy_above_hull_meV_per_atom": 5, "magnetic_order": "ferromagnetic", "kind_of_order_is_decided_in_this_method": false}, "notes_on_the_results": {"notes": ["The plasma frequency is 2.13 eV along b, 2.00 at 25° from the normal to the ab plane and 1.33 at 6° from [10−1], with a root mean square of 1.85.", "The resistivity times λ is 32.5 × 10⁻¹⁶ Ω m² along b, 34.4 at 22° from the normal to the ab plane and 72.9 at 3° from [10−1], with a harmonic mean of 40.8.", "The mean plasma frequency is 1.48 eV for the majority spin and 1.12 eV for the minority spin, which add in squares. In these sums the two spins have 0.32 and 0.13 states per eV and atom, with root-mean-square velocities of 2.54 and 3.02 × 10⁵ m/s. With one relaxation time, the current's spin polarisation is 27%, in favour of the majority spin.", "The remaining notes are on the crystal's structure and ground state.", "The magnetic order is undecided, since the lowest states are too close to rank with confidence."]}, "run_times": {"this_property": ["r²SCAN single point with band energies, 3 runs (7 atoms, 640 k-points, spin-polarised): from 30 s (bands at 128 k-points) to 36 s (bands at 352 k-points) on 16 vCPUs (AMD EPYC), summing to 1.7 min.", "BoltzTraP2, band interpolation and Boltzmann transport, 2 runs (7 atoms, 9 bands): 3 s (128 irreducible k-points) and 4 s (352 irreducible k-points) on 4 vCPUs (AMD EPYC).", "Together these used 27 vCPU-minutes."]}}